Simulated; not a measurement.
{"series": "C2H5* → CH3CH* + H* on Al₃Ti(110)", "what_changes": "the layer that covers the face", "about": "These values are gathered from the members' own records, and the series may have further members that aren't given here. A pair of members is compared in the methods that have both. The methods disagree on it if two put it in opposite orders, each by more than any stated margin, and it's otherwise too close to tell if one is within that margin. Signs are counted likewise. A percentage is null where the mean size is within the margin. Agreement between methods doesn't show that they're right.", "quantities": [{"quantity": "the top above the reactants, in eV", "methods_and_checks": ["Plane-wave PAW DFT. rev-vdW-DF2 made the structures and vibrations, from starts that learned potentials proposed, and r²SCAN+rVV10, optB88-vdW and RPBE are single points on those structures. optB88-vdW is close kin to rev-vdW-DF2, so their agreement shows little. RPBE has no dispersion, so it binds large fragments too weakly, to the slab and to each other. A star marks what is adsorbed. Energies are electronic, with no zero-point energy unless they say so. PET-MAD ran with D3 dispersion. A covered cell keeps its whole layer, and no barrier to getting through that is counted. Against 15 barriers of small molecules on Ru, Rh, Ir and NiAl, derived from measurements (three are those of functionals that match molecular beams, one of them RPBE), the mean absolute error was 0.41 eV (46% of the mean size) in rev-vdW-DF2, 0.50 (55%) in r²SCAN+rVV10, 0.35 (39%) in optB88-vdW and 0.16 (18%) in RPBE. On average rev-vdW-DF2 put the 7 from the gas 0.56 eV (77%) too low, the 5 splittings on the surface 0.29 eV (31%) too low and the 3 recombinations 0.28 eV (22%) too high. In rev-vdW-DF2, 29 differences between them of over 0.2 eV (0.87 on average) were 58% off, and 86% had the right sign. So rev-vdW-DF2 missed our pass mark (0.2 eV and 25%, with differences under 50% off and 85% right in sign). RPBE met it. Trends between faces are barely tested. No measured case had a halogen, a precursor or a large ligand, or was on Mo or a silicide. That check is of clean faces. Among spectators only two values were checked, water's binding among O on Ru and CO's barrier to burning among O on Rh (with 0.44 of a layer, against the measured 0.5), and the mean absolute error was 0.18 eV (20% of the mean size) in rev-vdW-DF2, 0.33 (37%) in r²SCAN+rVV10, 0.18 (21%) in optB88-vdW and 0.27 (30%) in RPBE. These are too few for a pass."], "members": [{"member": "none", "rev-vdW-DF2": 1.03, "r²SCAN+rVV10": 1.01, "optB88-vdW": 1.13, "RPBE": 1.39}, {"member": "C*, 15 in the cell, or 10.7 a nm²", "note": "Its own record lists doubts. ", "r²SCAN+rVV10": 1.88, "optB88-vdW": 1.84, "RPBE": 2.21}]}]}